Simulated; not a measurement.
{"material": "amorphous SiO₂/largely crystalline HfO₂ with an oxide layer of Hg, at 10.9×10¹⁴ cations/cm²", "family": "thinner and thicker dipole layers between amorphous silica and largely crystalline hafnia", "design": {"dopant": "Hg", "codopant": null, "share": 50, "cations": 12}, "added_cations_1e14_per_cm2": {"Hg": 10.88}, "method": "Learned potentials made this structure. NEP89 quenched the two films, and PET-MAD relaxed them, and then, with every mass set to 25 u, melted the middle of the stack at 5000 K, held it at 3200 K for 4.5 ps, cooled it to 1400 K in 9 ps and then to 100 K, and relaxed it. r²SCAN at 500 eV (PAW, Γ point, dipole correction) then relaxed it for up to 12 steps, towards 0.12 eV/Å. Atoms tagged 0 stayed where the potentials put them, and those tagged 2 moved as one body. The undoped stacks' and crystalline oxides' values were calculated beforehand in the DFT code, with the same PAW files. A threshold shift is the vacuum step of a blank, which is the same stack with a layer of HfO₂, less this stack's. The blank's layer has as many cations as this one. What HSE06 adds to the blank is taken from a blank with eight. No cell was tested for whether bonds still join the silica to the hafnia.", "check_against_measurements": "At this dose the method failed its check. With La, Al and Y, mean shifts from the blank were 0.37 V off, where predicting no shift gives 0.29, though the three came out in the measured order. From the stack with no layer, which wasn't the check's zero, they were 0.20 V off. The measured values were interpolated or scaled from other doses, and the other elements and quantities are unchecked at this one. No measured shift was compared for Hg.", "limits": "There is no silicon channel, gate metal or fixed charge, and the layer was put at the interface by hand. The potentials have no explicit long-range electrostatics. PET-MAD's energies favour large dipoles more than r²SCAN's do, so it probably exaggerates differences between layers. The slab's free faces can set its gap. The melt's height is fixed by an assumed volume for each oxide, which the added thickness mostly repeats.", "note": "This is one small glass. Its step scatters from glass to glass by 0.6 to 1.2 V, depending on the layer, so only the mean of many is a prediction. A state's shares are as the DFT code divides it among the atoms, and another division would give other shares.", "zero_of_the_shifts": "The blank only adds HfO₂ to HfO₂, which should shift nothing, yet its vacuum step lies 0.41 ± 0.05 V from that of the stack with no layer, for an unknown cause. So the zero of these shifts is unsure by about that much, and those from the blank were mostly more negative than the measured ones.", "left_out_of_the_mean_because": "the gap was under 0.2 eV", "r2SCAN": {"vacuum_step_hafnia_less_silica_eV": -0.488, "slab_gap_eV": 0.186, "highest_filled_state_shares": {"Si": 0.0, "O": 0.97, "Hf": 0.02, "Hg": 0.01}, "lowest_empty_state_shares": {"Si": 0.0, "O": 0.98, "Hf": 0.0, "Hg": 0.01}, "threshold_shift_V": -1.027, "largest_force_left_eV_per_angstrom": 0.528, "dopants": {"Hg": {"effective_coordination_number": 2.3, "oxygen_bond_angstrom": 2.211, "share_of_its_oxygens_on_Si": 0.61, "share_of_its_oxygens_on_Hf": 0.39}}, "Si_O_Si_bridges": 40, "oxygens_on_one_Si": 16, "O_O_bonds": 2}, "structure_from_the_learned_potentials": {"cell_angstrom": [10.5, 10.5, 30.0], "elements": "Si Si O O O Si O Si Si O O Si O O Si O O O O O O Si O O Si Si Si Si O O O Si O O O O Si O Si O O O O O Si O O O Si O O Si O Si O O Si O O O Si O Si O O O O O Si O Si O Hf O Hf O O O O O O O O O Hf Hf Hf Hf O O O O O O O Hf Hf Hf O O O O O Hf Hf O O O O Hf O Hf O O O Hf O Hf Hf O Hf O O Hf O O O O Hf Hf Hf O Hf O O O O O Hf O Hf O O O Hg O O O Hg O O Hg O Hg Hg Hg O Hg Hg O Hg O O Hg O O Hg Hg", "tags": "110100111011100001001011010000100110001000000011011111000101111100111011111111111121212121222112112221222221222212122122121212212121112121111222111111111111111111111111", "positions_angstrom": [[1.61, 8.244, 11.605], [5.771, 7.564, 9.367], [6.332, 1.3, 5.051], [4.639, 1.71, 13.841], [5.314, 8.679, 8.258], [4.929, 1.329, 5.905], [1.89, 1.086, 10.074], [5.802, 1.815, 14.986], [0.758, 0.636, 14.469], [9.841, 3.925, 6.778], [7.214, 1.94, 14.231], [0.956, 8.269, 15.502], [9.938, 1.282, 10.765], [1.359, 10.039, 5.297], [8.41, 9.022, 7.245], [3.289, 8.158, 5.478], [5.456, 6.79, 6.274], [0.954, 3.339, 11.306], [3.045, 9.826, 7.49], [9.927, 9.384, 6.816], [4.551, 6.644, 9.889], [8.284, 3.799, 7.24], [1.953, 1.614, 13.873], [1.227, 9.587, 14.56], [10.483, 0.13, 5.943], [9.921, 0.073, 11.888], [7.74, 1.018, 5.825], [6.879, 6.454, 6.969], [4.402, 2.863, 5.985], [0.426, 1.409, 6.813], [10.435, 7.114, 14.91], [3.821, 6.833, 6.257], [3.861, 0.31, 5.214], [5.454, 3.178, 15.836], [0.674, 7.028, 11.124], [8.003, 7.577, 6.64], [0.567, 2.962, 7.204], [3.082, 6.84, 7.735], [0.708, 2.17, 10.215], [7.867, 2.301, 6.812], [8.279, 9.181, 8.837], [9.19, 0.723, 5.072], [6.716, 6.516, 8.588], [3.444, 5.372, 5.63], [4.472, 10.071, 8.264], [1.948, 3.514, 6.63], [9.205, 4.385, 17.724], [4.26, 0.146, 9.725], [2.856, 9.693, 5.86], [3.176, 4.884, 19.124], [0.284, 1.157, 15.912], [3.49, 5.774, 8.997], [6.532, 8.357, 10.569], [7.826, 4.007, 18.518], [8.104, 3.951, 8.831], [0.556, 2.949, 8.822], [3.469, 4.04, 6.58], [9.996, 0.733, 13.381], [7.447, 10.14, 6.607], [0.666, 9.582, 11.861], [3.307, 1.685, 12.966], [3.347, 0.301, 12.126], [2.315, 4.21, 11.592], [2.227, 5.028, 12.96], [3.98, 4.497, 8.085], [5.157, 0.792, 7.438], [2.666, 5.036, 10.21], [6.804, 0.493, 10.207], [2.934, 10.472, 10.596], [7.414, 4.981, 6.544], [7.579, 9.599, 10.256], [8.619, 9.663, 11.519], [7.543, 1.999, 20.648], [4.31, 7.178, 18.623], [10.359, 0.04, 17.635], [4.067, 9.394, 20.069], [9.812, 5.967, 20.506], [2.281, 0.07, 17.622], [7.348, 7.535, 16.35], [6.185, 0.385, 20.67], [1.254, 6.974, 18.641], [6.349, 9.124, 18.282], [2.299, 9.61, 24.94], [6.032, 8.118, 21.321], [2.297, 2.926, 23.415], [0.223, 0.893, 20.74], [5.797, 8.175, 23.421], [6.15, 6.811, 17.761], [4.047, 6.772, 22.935], [5.774, 2.899, 21.376], [9.299, 9.606, 24.945], [7.547, 9.294, 23.128], [2.297, 1.55, 24.887], [8.494, 10.462, 17.084], [0.364, 1.72, 18.889], [4.049, 0.261, 24.512], [0.472, 7.721, 20.291], [6.908, 9.568, 16.468], [2.298, 6.8, 24.89], [0.548, 9.293, 23.125], [0.55, 6.772, 22.934], [7.509, 7.184, 19.283], [0.547, 4.043, 23.122], [5.798, 2.927, 23.415], [7.549, 0.259, 24.513], [2.295, 4.358, 24.942], [7.546, 6.774, 22.934], [0.195, 8.817, 16.81], [4.046, 1.522, 22.931], [7.548, 5.51, 24.514], [0.55, 1.522, 22.929], [9.298, 2.926, 23.415], [9.436, 2.518, 21.318], [5.799, 4.355, 24.944], [2.335, 3.292, 21.33], [4.047, 5.51, 24.516], [7.549, 1.522, 22.93], [4.052, 0.64, 20.821], [0.548, 5.509, 24.513], [9.298, 6.797, 24.888], [7.303, 9.251, 20.153], [4.048, 4.044, 23.127], [6.002, 8.868, 14.516], [9.298, 8.176, 23.419], [8.974, 8.165, 21.214], [4.051, 9.296, 23.124], [9.298, 1.546, 24.884], [4.645, 6.18, 16.403], [2.299, 8.176, 23.418], [4.199, 4.039, 20.734], [0.549, 0.261, 24.511], [2.212, 7.935, 21.306], [2.746, 6.38, 17.43], [6.621, 4.878, 17.884], [5.797, 9.604, 24.949], [8.674, 0.282, 20.347], [9.298, 4.356, 24.942], [1.879, 4.731, 16.62], [4.146, 7.484, 20.608], [7.858, 4.279, 20.146], [7.677, 6.15, 20.915], [5.799, 1.544, 24.882], [7.548, 4.044, 23.125], [5.795, 6.795, 24.89], [0.594, 4.442, 14.18], [2.503, 7.851, 12.878], [2.106, 0.514, 21.066], [2.367, 7.621, 15.922], [4.191, 8.464, 13.722], [5.523, 5.636, 20.775], [0.242, 9.608, 19.516], [4.877, 2.605, 17.7], [3.398, 2.96, 11.92], [1.155, 3.241, 17.752], [7.444, 2.25, 9.617], [7.432, 7.58, 13.633], [2.82, 1.03, 17.017], [0.648, 4.448, 20.71], [9.454, 6.88, 12.251], [2.9, 5.691, 20.333], [5.076, 5.218, 14.67], [5.682, 0.602, 16.037], [7.48, 2.413, 18.624], [8.92, 3.098, 14.569], [4.093, 2.248, 19.526], [2.549, 8.908, 10.425], [9.609, 6.026, 16.52], [5.893, 4.059, 12.427]]}, "structure_after_r2SCAN": {"cell_angstrom": [10.5, 10.5, 30.0], "elements": "Si Si O O O Si O Si Si O O Si O O Si O O O O O O Si O O Si Si Si Si O O O Si O O O O Si O Si O O O O O Si O O O Si O O Si O Si O O Si O O O Si O Si O O O O O Si O Si O Hf O Hf O O O O O O O O O Hf Hf Hf Hf O O O O O O O Hf Hf Hf O O O O O Hf Hf O O O O Hf O Hf O O O Hf O Hf Hf O Hf O O Hf O O O O Hf Hf Hf O Hf O O O O O Hf O Hf O O O Hg O O O Hg O O Hg O Hg Hg Hg O Hg Hg O Hg O O Hg O O Hg Hg", "tags": "110100111011100001001011010000100110001000000011011111000101111100111011111111111121212121222112112221222221222212122122121212212121112121111222111111111111111111111111", "positions_angstrom": [[1.403, 8.321, 11.654], [5.768, 7.562, 9.362], [6.332, 1.3, 5.051], [4.483, 1.76, 13.76], [5.314, 8.679, 8.258], [4.929, 1.329, 5.905], [1.793, 1.12, 10.079], [5.615, 2.34, 14.753], [0.651, 0.976, 14.419], [9.841, 3.925, 6.778], [6.897, 2.713, 13.855], [0.876, 8.671, 15.435], [9.852, 1.398, 10.781], [1.359, 10.039, 5.297], [8.41, 9.022, 7.245], [3.289, 8.158, 5.478], [5.456, 6.79, 6.274], [0.89, 3.449, 11.292], [3.045, 9.826, 7.49], [9.927, 9.384, 6.816], [4.541, 6.648, 9.874], [8.284, 3.799, 7.24], [1.81, 1.911, 13.71], [1.22, 9.961, 14.497], [10.483, 0.13, 5.943], [9.778, 0.209, 11.919], [7.74, 1.018, 5.825], [6.879, 6.454, 6.969], [4.402, 2.863, 5.985], [0.426, 1.409, 6.813], [10.22, 7.638, 14.908], [3.821, 6.833, 6.257], [3.861, 0.31, 5.214], [4.958, 3.649, 15.494], [0.474, 7.082, 11.246], [8.003, 7.577, 6.64], [0.567, 2.962, 7.204], [3.082, 6.84, 7.735], [0.646, 2.235, 10.237], [7.867, 2.301, 6.812], [8.279, 9.181, 8.837], [9.19, 0.723, 5.072], [6.716, 6.516, 8.588], [3.444, 5.372, 5.63], [4.472, 10.071, 8.264], [1.948, 3.514, 6.63], [9.049, 4.74, 17.516], [4.153, 0.092, 9.727], [2.856, 9.693, 5.86], [3.068, 5.227, 18.874], [0.254, 1.539, 15.868], [3.482, 5.79, 8.975], [6.517, 8.362, 10.558], [7.655, 4.359, 18.286], [8.104, 3.951, 8.831], [0.556, 2.949, 8.822], [3.469, 4.04, 6.58], [9.842, 0.932, 13.384], [7.447, 10.14, 6.607], [0.482, 9.67, 11.907], [3.198, 1.801, 12.849], [3.187, 0.362, 12.103], [2.294, 4.26, 11.509], [2.25, 5.071, 12.921], [3.98, 4.497, 8.085], [5.157, 0.792, 7.438], [2.573, 5.138, 10.161], [6.667, 0.467, 10.024], [2.81, 10.478, 10.578], [7.414, 4.981, 6.544], [7.512, 9.632, 10.215], [8.463, 9.841, 11.523], [7.398, 2.366, 20.385], [4.146, 7.597, 18.412], [10.115, 0.464, 17.581], [3.932, 9.808, 19.864], [9.598, 6.325, 20.342], [2.034, -0.007, 17.598], [7.133, 7.881, 16.139], [6.076, 0.74, 20.538], [0.97, 7.283, 18.446], [6.203, 9.565, 18.08], [2.139, 10.004, 24.713], [5.882, 8.473, 21.094], [2.137, 3.32, 23.187], [0.124, 1.264, 20.581], [5.637, 8.568, 23.193], [5.934, 7.102, 17.495], [3.888, 7.165, 22.707], [5.591, 3.247, 21.13], [9.139, 10.0, 24.718], [7.387, 9.687, 22.9], [2.137, 1.944, 24.66], [8.438, 10.653, 16.644], [0.275, 2.119, 18.732], [3.89, 0.654, 24.285], [0.279, 8.06, 20.141], [6.684, 9.969, 16.256], [2.138, 7.194, 24.663], [0.388, 9.687, 22.897], [0.39, 7.166, 22.706], [7.295, 7.524, 19.03], [0.387, 4.437, 22.895], [5.638, 3.32, 23.188], [7.389, 0.653, 24.286], [2.135, 4.752, 24.714], [7.386, 7.167, 22.707], [0.296, 9.302, 16.801], [3.886, 1.916, 22.704], [7.388, 5.904, 24.286], [0.39, 1.915, 22.702], [9.138, 3.319, 23.187], [9.266, 2.862, 21.094], [5.639, 4.748, 24.716], [2.163, 3.706, 21.095], [3.887, 5.904, 24.288], [7.389, 1.915, 22.703], [3.955, 1.058, 20.608], [0.388, 5.903, 24.285], [9.138, 7.19, 24.66], [7.151, 9.629, 19.906], [3.888, 4.438, 22.899], [5.773, 9.302, 14.399], [9.138, 8.569, 23.191], [8.802, 8.58, 20.97], [3.891, 9.69, 22.896], [9.138, 1.939, 24.656], [4.405, 6.446, 16.203], [2.139, 8.57, 23.19], [4.039, 4.414, 20.518], [0.389, 0.654, 24.283], [2.059, 8.299, 21.077], [2.576, 6.752, 17.35], [6.442, 5.193, 17.618], [5.637, 9.998, 24.722], [8.526, 0.688, 19.821], [9.138, 4.75, 24.714], [1.768, 5.075, 16.368], [3.987, 7.893, 20.404], [7.65, 4.645, 19.907], [7.451, 6.522, 20.689], [5.639, 1.938, 24.655], [7.388, 4.438, 22.897], [5.635, 7.189, 24.662], [0.484, 4.713, 14.222], [2.318, 7.945, 12.926], [2.006, 0.956, 20.865], [2.251, 7.925, 15.778], [3.999, 8.748, 13.671], [5.343, 6.007, 20.54], [0.143, 9.974, 19.42], [4.565, 3.075, 17.395], [3.345, 3.028, 11.773], [1.047, 3.599, 17.548], [7.404, 2.223, 9.539], [7.2, 7.805, 13.71], [2.871, 0.644, 16.95], [0.459, 4.816, 20.471], [9.224, 7.028, 12.369], [2.746, 6.087, 20.045], [3.734, 5.552, 14.454], [5.846, 1.244, 15.893], [7.338, 2.768, 18.367], [8.675, 3.594, 14.257], [3.95, 2.632, 19.258], [2.346, 8.935, 10.454], [9.44, 6.463, 16.453], [5.825, 5.191, 12.415]]}, "run_times": ["melt and quench of 2 cells with the learned potential PET-MAD, 64 runs (168 atoms): 2,185 to 7,542 s each on 4 vCPUs (AMD EPYC, Intel Xeon).", "r²SCAN relaxation, 117 runs (168 atoms): 182 to 1,627 s each on 16 vCPUs (AMD EPYC, Intel Xeon).", "HSE06 single point, 3 runs (168 atoms): 560 to 1,955 s each on 16 vCPUs (AMD EPYC, Intel Xeon)."]}